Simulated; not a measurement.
{"material": "amorphous SiO₂/largely crystalline HfO₂ with an oxide layer of Sn, at 10.9×10¹⁴ cations/cm²", "family": "thinner and thicker dipole layers between amorphous silica and largely crystalline hafnia", "design": {"dopant": "Sn", "codopant": null, "share": 50, "cations": 12}, "added_cations_1e14_per_cm2": {"Sn": 10.88}, "method": "Learned potentials made this structure. NEP89 quenched the two films, and PET-MAD relaxed them, and then, with every mass set to 25 u, melted the middle of the stack at 5000 K, held it at 3200 K for 4.5 ps, cooled it to 1400 K in 9 ps and then to 100 K, and relaxed it. r²SCAN at 500 eV (PAW, Γ point, dipole correction) then relaxed it for up to 12 steps, towards 0.12 eV/Å. Atoms tagged 0 stayed where the potentials put them, and those tagged 2 moved as one body. The undoped stacks' and crystalline oxides' values were calculated beforehand in the DFT code, with the same PAW files. A threshold shift is the vacuum step of a blank, which is the same stack with a layer of HfO₂, less this stack's. The blank's layer has as many cations as this one. What HSE06 adds to the blank is taken from a blank with eight. No cell was tested for whether bonds still join the silica to the hafnia.", "check_against_measurements": "At this dose the method failed its check. With La, Al and Y, mean shifts from the blank were 0.37 V off, where predicting no shift gives 0.29, though the three came out in the measured order. From the stack with no layer, which wasn't the check's zero, they were 0.20 V off. The measured values were interpolated or scaled from other doses, and the other elements and quantities are unchecked at this one. No measured shift was compared for Sn.", "limits": "There is no silicon channel, gate metal or fixed charge, and the layer was put at the interface by hand. The potentials have no explicit long-range electrostatics. PET-MAD's energies favour large dipoles more than r²SCAN's do, so it probably exaggerates differences between layers. The slab's free faces can set its gap. The melt's height is fixed by an assumed volume for each oxide, which the added thickness mostly repeats.", "note": "This is one small glass. Its step scatters from glass to glass by 0.6 to 1.2 V, depending on the layer, so only the mean of many is a prediction. A state's shares are as the DFT code divides it among the atoms, and another division would give other shares.", "zero_of_the_shifts": "The blank only adds HfO₂ to HfO₂, which should shift nothing, yet its vacuum step lies 0.41 ± 0.05 V from that of the stack with no layer, for an unknown cause. So the zero of these shifts is unsure by about that much, and those from the blank were mostly more negative than the measured ones.", "threshold_shift_of_all_cells_V": {"mean": 0.073, "standard_error": 0.07, "cells": 122, "mean_from_the_stack_with_no_layer": 0.473}, "r2SCAN": {"vacuum_step_hafnia_less_silica_eV": -1.19, "slab_gap_eV": 1.242, "highest_filled_state_shares": {"Si": 0.07, "O": 0.93, "Hf": 0.0, "Sn": 0.0}, "lowest_empty_state_shares": {"Si": 0.04, "O": 0.6, "Hf": 0.01, "Sn": 0.35}, "threshold_shift_V": -0.925, "largest_force_left_eV_per_angstrom": 0.259, "dopants": {"Sn": {"effective_coordination_number": 5.01, "oxygen_bond_angstrom": 2.034, "share_of_its_oxygens_on_Si": 0.47, "share_of_its_oxygens_on_Hf": 0.4}}, "Si_O_Si_bridges": 35, "oxygens_on_one_Si": 26, "O_O_bonds": 0}, "structure_from_the_learned_potentials": {"cell_angstrom": [10.5, 10.5, 31.0], "elements": "Si O Si O Si O Si Si O O O Si O Si O O O Si O O O O Si O Si O O O O Si O O O O O O Si Si Si Si Si O O O O O Si O O O O O O O O O Si O O O Si Si O O O Si O Si O O Si Si O O Hf Hf O O Hf O Hf O O O O Hf Hf O Hf O Hf O O Hf O O O O O Hf O Hf O O O O Hf O O O O Hf O O Hf O O Hf Hf O O Hf O Hf Hf O Hf O O O Hf O O O Hf O O O O O O Hf Hf O O O O O Sn O O Sn Sn O O O O O Sn Sn O O Sn O O O O O Sn Sn O Sn Sn Sn O Sn O O O O", "tags": "010100001111110111111101100110010010111010000111100000100001010011010010121221122121122112221112211121211111221211112211122212121221221222121222111111111111111111111111111111111111", "positions_angstrom": [[3.743, 9.258, 7.402], [4.273, 3.544, 12.551], [0.996, 9.025, 6.56], [2.535, 3.073, 14.569], [5.669, 6.847, 7.568], [3.729, 0.395, 7.615], [1.188, 6.043, 6.241], [9.689, 3.949, 6.009], [6.45, 0.852, 14.589], [2.736, 8.305, 12.55], [0.541, 6.731, 15.806], [9.861, 1.756, 9.824], [1.127, 7.84, 10.547], [1.453, 3.788, 10.632], [6.398, 7.084, 8.993], [9.975, 4.833, 14.315], [4.065, 10.29, 16.286], [7.533, 3.457, 11.012], [0.319, 4.816, 10.104], [0.83, 2.352, 10.19], [7.917, 3.417, 12.541], [1.71, 4.015, 12.217], [3.985, 4.706, 6.362], [0.328, 9.437, 12.542], [6.286, 3.553, 18.206], [5.349, 4.508, 5.436], [6.988, 3.467, 7.27], [8.732, 2.967, 10.073], [0.312, 1.544, 13.166], [10.188, 5.199, 8.675], [9.614, 4.097, 7.637], [9.544, 0.648, 10.985], [8.946, 6.193, 8.96], [3.477, 3.138, 6.601], [7.448, 2.781, 17.331], [4.702, 2.614, 8.682], [2.511, 10.278, 16.819], [10.236, 6.455, 14.418], [2.92, 4.04, 13.334], [4.295, 1.884, 7.298], [5.851, 1.495, 9.524], [2.595, 9.152, 6.252], [4.532, 5.652, 7.612], [8.241, 4.316, 5.304], [0.747, 9.041, 8.171], [2.874, 4.021, 9.871], [1.122, 8.096, 12.178], [8.396, 8.721, 7.966], [8.828, 7.256, 14.314], [8.18, 1.117, 6.266], [0.695, 7.567, 5.894], [9.844, 1.242, 8.275], [0.072, 10.287, 6.072], [0.232, 5.026, 5.423], [2.163, 10.191, 10.398], [2.716, 5.594, 5.837], [6.854, 4.629, 6.119], [5.634, 1.477, 6.485], [7.288, 1.22, 8.677], [6.189, 2.477, 10.782], [9.772, 1.103, 6.624], [8.034, 0.681, 14.86], [5.046, 8.304, 7.065], [3.22, 8.6, 8.795], [8.062, 7.892, 10.664], [8.181, 7.633, 9.024], [6.85, 6.189, 6.628], [1.729, 8.911, 9.46], [0.929, 5.877, 7.852], [10.278, 2.436, 5.825], [9.976, 0.302, 12.531], [7.044, 1.832, 7.18], [9.316, 8.324, 22.018], [2.996, 3.09, 23.683], [0.069, 1.298, 20.268], [1.748, 6.582, 25.27], [5.851, 4.836, 25.693], [1.66, 4.952, 21.303], [2.601, 9.986, 21.556], [0.601, 4.833, 25.696], [1.748, 3.084, 25.27], [4.162, 1.404, 22.046], [8.246, 3.084, 23.684], [2.483, 5.034, 17.63], [1.149, 3.068, 19.543], [9.659, 8.332, 24.165], [6.998, 3.085, 25.27], [4.085, 8.371, 22.071], [2.75, 3.179, 21.576], [0.603, 8.333, 25.69], [4.41, 8.336, 24.165], [5.525, 10.086, 23.88], [6.626, 5.106, 18.32], [1.635, 6.796, 17.444], [6.662, 8.609, 21.812], [0.603, 1.335, 25.692], [8.245, 6.587, 23.683], [9.389, 1.335, 21.983], [6.926, 7.373, 19.723], [2.827, 3.083, 18.07], [3.044, 4.838, 25.642], [7.721, 6.742, 21.607], [0.274, 6.581, 23.88], [6.943, 4.941, 21.651], [6.502, 10.192, 19.318], [9.338, 8.257, 18.357], [5.242, 1.32, 20.322], [9.58, 4.997, 18.089], [0.276, 3.085, 23.879], [2.994, 10.084, 23.682], [5.239, 8.505, 11.871], [9.66, 4.832, 24.166], [4.038, 4.806, 22.075], [9.534, 4.571, 21.987], [8.277, 9.954, 18.152], [3.207, 5.562, 13.891], [8.295, 1.338, 25.641], [1.746, 10.083, 25.267], [10.46, 8.307, 20.268], [1.62, 1.414, 21.651], [6.278, 6.368, 13.094], [9.66, 1.335, 24.166], [5.852, 1.334, 25.695], [6.996, 6.585, 25.268], [7.876, 3.222, 21.518], [3.045, 8.335, 25.64], [3.015, 6.562, 21.5], [3.044, 1.336, 25.635], [9.147, 6.441, 20.224], [8.292, 4.836, 25.638], [4.41, 4.836, 24.166], [3.725, 2.71, 19.9], [8.295, 8.335, 25.642], [8.244, 10.086, 23.684], [10.486, 4.829, 20.173], [5.524, 3.085, 23.881], [2.995, 6.585, 23.683], [5.853, 8.337, 25.692], [1.098, 10.03, 20.073], [0.272, 10.084, 23.88], [5.202, 8.125, 14.639], [4.412, 1.335, 24.164], [6.998, 10.085, 25.271], [5.524, 6.587, 23.878], [4.041, 10.104, 20.114], [0.588, 6.88, 13.078], [9.608, 1.053, 18.294], [2.476, 1.1, 17.786], [4.614, 4.211, 10.738], [9.106, 10.058, 20.126], [9.185, 3.103, 19.915], [4.914, 10.154, 14.582], [7.944, 10.166, 21.714], [3.933, 0.348, 13.057], [3.985, 7.055, 19.849], [6.669, 4.816, 10.598], [7.223, 7.638, 16.831], [8.688, 0.058, 13.507], [8.056, 6.478, 18.257], [5.316, 8.498, 20.181], [1.586, 8.12, 21.581], [6.794, 1.32, 21.677], [9.373, 2.974, 17.697], [8.244, 10.322, 16.199], [6.448, 2.881, 19.741], [4.485, 6.182, 11.118], [7.066, 5.03, 15.418], [0.947, 6.708, 19.324], [6.992, 6.987, 14.97], [4.249, 7.014, 13.069], [4.814, 3.162, 17.648], [6.422, 6.955, 11.117], [0.973, 1.929, 14.97], [3.866, 9.881, 11.363], [8.794, 2.162, 15.098], [8.249, 3.933, 14.366], [5.131, 0.195, 10.042], [1.49, 0.127, 15.572], [0.582, 2.949, 16.633], [2.208, 8.751, 17.362]]}, "structure_after_r2SCAN": {"cell_angstrom": [10.5, 10.5, 31.0], "elements": "Si O Si O Si O Si Si O O O Si O Si O O O Si O O O O Si O Si O O O O Si O O O O O O Si Si Si Si Si O O O O O Si O O O O O O O O O Si O O O Si Si O O O Si O Si O O Si Si O O Hf Hf O O Hf O Hf O O O O Hf Hf O Hf O Hf O O Hf O O O O O Hf O Hf O O O O Hf O O O O Hf O O Hf O O Hf Hf O O Hf O Hf Hf O Hf O O O Hf O O O Hf O O O O O O Hf Hf O O O O O Sn O O Sn Sn O O O O O Sn Sn O O Sn O O O O O Sn Sn O Sn Sn Sn O Sn O O O O", "tags": "010100001111110111111101100110010010111010000111100000100001010011010010121221122121122112221112211121211111221211112211122212121221221222121222111111111111111111111111111111111111", "positions_angstrom": [[3.743, 9.258, 7.402], [4.236, 3.525, 12.53], [0.996, 9.025, 6.56], [2.485, 3.034, 14.528], [5.669, 6.847, 7.568], [3.729, 0.395, 7.615], [1.188, 6.043, 6.241], [9.689, 3.949, 6.009], [6.312, 1.135, 14.026], [2.635, 8.279, 12.503], [0.538, 6.706, 15.689], [9.805, 1.735, 9.814], [1.122, 7.74, 10.479], [1.4, 3.744, 10.642], [6.398, 7.084, 8.993], [9.688, 4.881, 14.283], [4.165, 10.412, 16.142], [7.459, 3.444, 11.088], [0.295, 4.791, 10.1], [0.761, 2.316, 10.223], [7.695, 3.532, 12.648], [1.666, 3.991, 12.221], [3.985, 4.706, 6.362], [0.187, 9.286, 12.428], [5.82, 3.315, 17.521], [5.349, 4.508, 5.436], [6.988, 3.467, 7.27], [8.692, 2.928, 10.2], [0.253, 1.415, 12.906], [10.188, 5.199, 8.675], [9.614, 4.097, 7.637], [9.477, 0.494, 10.8], [8.946, 6.193, 8.96], [3.477, 3.138, 6.601], [7.08, 2.904, 16.47], [4.702, 2.614, 8.682], [2.547, 10.154, 16.474], [10.148, 6.458, 14.371], [2.897, 4.038, 13.314], [4.295, 1.884, 7.298], [5.856, 1.481, 9.522], [2.595, 9.152, 6.252], [4.532, 5.652, 7.612], [8.241, 4.316, 5.304], [0.747, 9.041, 8.171], [2.813, 3.915, 9.858], [1.047, 7.98, 12.112], [8.411, 8.773, 8.089], [8.853, 7.469, 14.284], [8.18, 1.117, 6.266], [0.695, 7.567, 5.894], [9.844, 1.242, 8.275], [0.072, 10.287, 6.072], [0.232, 5.026, 5.423], [2.062, 10.162, 10.359], [2.716, 5.594, 5.837], [6.854, 4.629, 6.119], [5.634, 1.477, 6.485], [7.288, 1.22, 8.677], [6.148, 2.428, 10.812], [9.772, 1.103, 6.624], [7.808, 0.717, 14.473], [5.046, 8.304, 7.065], [3.22, 8.6, 8.795], [8.028, 7.793, 10.733], [8.204, 7.641, 9.088], [6.85, 6.189, 6.628], [1.703, 8.859, 9.441], [0.929, 5.877, 7.852], [10.278, 2.436, 5.825], [9.891, 0.166, 12.33], [7.044, 1.832, 7.18], [8.616, 8.027, 21.358], [2.275, 2.831, 23.005], [-0.545, 1.005, 19.688], [1.026, 6.323, 24.591], [5.13, 4.577, 25.015], [0.916, 4.676, 20.889], [1.982, 9.765, 20.899], [-0.12, 4.574, 25.017], [1.027, 2.825, 24.591], [3.466, 1.122, 21.348], [7.525, 2.824, 23.005], [2.272, 4.875, 17.238], [0.679, 2.85, 19.073], [8.938, 8.073, 23.487], [6.277, 2.826, 24.592], [3.426, 8.043, 21.355], [2.102, 2.94, 20.901], [-0.118, 8.074, 25.011], [3.689, 8.077, 23.487], [4.804, 9.827, 23.201], [6.06, 4.853, 17.868], [1.7, 6.72, 17.326], [5.992, 8.28, 21.22], [-0.118, 1.076, 25.014], [7.524, 6.328, 23.004], [8.687, 1.08, 21.318], [6.291, 7.072, 19.118], [2.416, 2.934, 17.494], [2.323, 4.579, 24.963], [7.074, 6.386, 20.942], [-0.448, 6.322, 23.201], [6.239, 4.6, 20.927], [5.954, 9.868, 18.82], [8.92, 7.976, 17.801], [4.605, 1.064, 19.64], [9.119, 4.68, 17.485], [-0.446, 2.826, 23.201], [2.273, 9.825, 23.003], [5.123, 8.445, 11.652], [8.939, 4.573, 23.488], [3.335, 4.615, 21.371], [8.782, 4.366, 21.331], [7.68, 9.546, 17.591], [3.2, 5.559, 13.856], [7.574, 1.079, 24.963], [1.025, 9.824, 24.588], [9.842, 8.05, 19.721], [0.963, 1.125, 21.038], [6.204, 6.399, 13.018], [8.939, 1.076, 23.487], [5.131, 1.075, 25.016], [6.275, 6.326, 24.59], [7.234, 2.923, 20.834], [2.324, 8.076, 24.962], [2.226, 6.316, 20.825], [2.323, 1.077, 24.956], [8.533, 6.144, 19.536], [7.571, 4.577, 24.96], [3.689, 4.577, 23.488], [3.307, 2.645, 19.315], [7.574, 8.076, 24.963], [7.523, 9.827, 23.006], [9.894, 4.559, 19.605], [4.803, 2.826, 23.202], [2.274, 6.326, 23.004], [5.132, 8.078, 25.014], [0.498, 9.746, 19.412], [-0.45, 9.824, 23.201], [5.122, 8.349, 14.336], [3.691, 1.076, 23.485], [6.277, 9.826, 24.592], [4.803, 6.328, 23.2], [3.468, 9.839, 19.483], [0.508, 6.754, 12.987], [9.073, 0.757, 17.662], [2.226, 0.877, 17.484], [4.558, 4.137, 10.698], [8.505, 9.792, 19.534], [8.672, 2.812, 19.288], [4.841, 10.383, 14.36], [7.2, 9.873, 21.026], [3.783, 0.432, 12.839], [3.185, 6.908, 19.053], [6.603, 4.771, 10.555], [6.737, 7.792, 16.595], [8.546, 0.015, 13.227], [7.525, 6.162, 17.628], [4.678, 8.195, 19.568], [0.913, 7.95, 21.084], [6.096, 1.066, 21.043], [9.017, 2.663, 17.134], [7.59, 10.149, 15.654], [6.045, 2.434, 18.918], [4.402, 6.1, 11.061], [7.073, 5.472, 15.442], [0.548, 6.434, 18.977], [6.946, 7.353, 14.673], [4.152, 7.034, 12.963], [4.387, 2.895, 16.919], [6.335, 6.885, 11.034], [0.972, 1.755, 14.664], [3.799, 9.858, 11.225], [8.74, 2.067, 14.864], [7.974, 3.976, 14.524], [5.108, 0.175, 9.966], [1.686, -0.022, 15.095], [0.439, 2.661, 16.343], [2.351, 8.618, 16.914]]}, "run_times": ["melt and quench of 2 cells with the learned potential PET-MAD, 64 runs (180 atoms): 2,368 to 6,278 s each on 4 vCPUs (AMD EPYC, Intel Xeon).", "r²SCAN relaxation, 126 runs (180 atoms): 95 to 953 s each on 16 vCPUs (AMD EPYC, Intel Xeon).", "HSE06 single point, 4 runs (180 atoms): 495 to 912 s each on 16 vCPUs (AMD EPYC, Intel Xeon)."]}